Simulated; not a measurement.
{"formula": "MgPtIn2", "space_group": "Cmcm", "property": "plasma frequency and Fermi velocity", "method": {"name": "r²SCAN", "program": "The DFT code and BoltzTraP2 26.3.1", "known_error": "In our tests on 28 metals, its plasma frequencies missed the measured ones by 13% in the median and were mostly too high, most of all in the magnets Fe and FeSn, at 1.7 and 2.6 times the measured."}, "notes": ["BoltzTraP2 interpolated the bands from 3846 irreducible k-points. The sums over the Fermi surface are at 300 K, without spin–orbit coupling. The plasma frequency is Drude's, unscreened. All electrons are taken to have one mean free path λ, which isn't calculated. Correlations that make electrons heavier are left out."], "structure": {"cell": {"a": 4.08, "b": 9.675, "c": 8.394}, "sites": [["Mg", "4c", 0, 0.0661, 0.25], ["Pt", "4c", 0, 0.7768, 0.25], ["In", "8f", 0, 0.3581, 0.0498]], "relaxed_in": "r²SCAN", "starting_structure": "a calculated one from the Alexandria database"}, "values": {"plasma_frequency_eV": 5.89, "rms_fermi_velocity_1e5_m_per_s": 8.91, "resistivity_times_mean_free_path_1e-16_ohm_m2": 13.4, "lowest_plasma_frequency_eV": 4.7, "highest_plasma_frequency_eV": 6.71, "resistivity_times_mean_free_path_along_best_axis_1e-16_ohm_m2": 10.8, "resistivity_times_mean_free_path_along_worst_axis_1e-16_ohm_m2": 19.1}, "ground_state": {"method": "r²SCAN", "program": "dft", "energy_above_hull_meV_per_atom": 14, "magnetic_order": "none"}, "notes_on_the_results": {"notes": ["The plasma frequency is 6.71 eV along c, 6.07 along a and 4.70 along b, with a root mean square of 5.89. On their own k-mesh, these sums have 0.35 states per eV and atom at the Fermi level.", "The resistivity times λ is 10.8 × 10⁻¹⁶ Ω m² along c, 12.5 along a and 19.1 along b, with a harmonic mean of 13.4."]}, "run_times": {"this_property": ["r²SCAN single point with band energies (8 atoms, 320 k-points, bands at 90 k-points): 21 s on 4 vCPUs (AMD EPYC).", "r²SCAN single point with band energies, 9 runs (8 atoms, 320 k-points): from 12 s (bands at 220 k-points) to 42 s (bands at 1,923 k-points) on 16 vCPUs (AMD EPYC), summing to 3.3 min.", "BoltzTraP2, band interpolation and Boltzmann transport, 4 runs (8 atoms, 4 bands): from 10 s (90 irreducible k-points) to 21 s (1,454 irreducible k-points) on 4 vCPUs (Intel Xeon), summing to 56 s.", "BoltzTraP2, band interpolation and Boltzmann transport (8 atoms, 4 bands, 3,846 irreducible k-points): 56 s on 32 vCPUs (AMD EPYC).", "Together these used 88 vCPU-minutes."]}}